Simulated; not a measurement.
{"formula": "SnSe", "space_group": "Pnma", "property": "point defect", "of": {"defect": "Li on Sn's site"}, "method": {"name": "HSE06 supercell at one k-point, with the atoms held where r²SCAN+rVV10 left them after a search in PBEsol, and corrected for its size", "program": "VASP 6.6.1, with our DFT code for the band gap and the permittivities, and pydefect 0.10.1 for the correction"}, "notes": ["Charges from +1 to −1 were calculated, in a supercell of 48 atoms whose images lie 10.0 Å apart. There, at one mean-value k-point, away from Γ, VASP relaxed eight defect structures with PBEsol, and then, with r²SCAN+rVV10, the best at each charge that the defect held. A relaxation stops, often at its first step in the second functional, once it is predicted to gain under 4 meV more in the first or 8 meV in the second, and that gain is counted. One that runs out of steps may have up to 50 meV left. The size correction (after Kumagai and Oba) uses a static permittivity of 26 to 37 by axis.", "Only the nearest neighbours are listed, so longer bonds may be left out.", "A shallow level's depth isn't the hybrid's own, since the model takes its mass and permittivity from the study in r²SCAN."], "caution": "Some of these results are doubtful; see the notes after them.", "structure": {"cell": {"a": 11.528, "b": 4.121, "c": 4.577}, "sites": [["Sn", "4c", 0.1179, 0.25, 0.1162], ["Se", "4c", 0.3536, 0.25, 0.0145]], "relaxed_in": "r²SCAN+rVV10", "starting_structure": "a calculated one from the Open Quantum Materials Database"}, "values": {"host_band_gap_eV": 1.04, "stable_charges": [0, -1], "transition_levels": [{"charges": "0/-1", "above_valence_band_eV": 0.0, "below_conduction_band_eV": 1.04, "kind": "shallow acceptor"}]}, "ground_state": {"method": "r²SCAN+rVV10", "program": "our DFT code", "energy_above_hull_meV_per_atom": 0, "magnetic_order": "none"}, "notes_on_the_results": {"notes": ["VASP then ran HSE06 on two of the defect's structures and on the perfect cell, with the atoms held. Those are the states that were stable in r²SCAN or might become so, and the hybrid hasn't tested any other charge. The valence-band top is the perfect cell's highest level, moved by r²SCAN's step from its k-point to the true top, and the gap of 1.0 eV is HSE06's by our DFT code. These values leave out spin–orbit coupling, which narrows the ground state's gap by 0.03 eV.", "As the Fermi level rises through the gap, the defect's charge goes from 0 to −1. (0/−1) is shallow: no deeper state of its hole was found, and a hydrogen-like model with a calculated band mass of 0.38 free-electron masses binds it by under 0.01 eV. No positive state was found to be stable in the gap.", "Counting from the valence-band top, the study from r²SCAN+rVV10's energies, in the same gap, has (0/−1) shallow, under 0.01 eV from the valence-band top by a hydrogen-like model.", "At a charge of −1, it has 3 Se at 2.54 Å, where Sn had 3 Se at 2.77 Å, and lies 0.5 Å off the site.", "In HSE06 some of the charge is in a band at a charge of 0, so that state is left out.", "These further numbers aren't settled. A state at a charge of 0 isn't counted, since some of the charge is in a band. If it is counted, then by HSE06's own states, at 0 and −1, (0/−1) lies 0.17 eV above the valence-band top. The energy of so spread a hole depends on the cell. At its one k-point, the perfect crystal's highest filled level lies 0.08 eV below the valence-band top, and the hole gains up to 0.10 eV by exchange with itself.", "The remaining notes are on the crystal's structure and ground state.", "The crystal's relaxation began in space group Pmc2_1 with 8 atoms in the primitive cell, and ended within 0.03 Å of the higher symmetry of space group Pnma.", "At its size, the gap in r²SCAN+rVV10 is typically 20 to 40% too narrow, by our tests, and can be under half the real one."], "on_the_method": {"known_error": "Only two deep acceptors' levels were checked, which were 0.06 and 0.13 eV deeper than measured."}}, "run_times": {"this_property": ["Our DFT code, r²SCAN single point, 2 runs (8 atoms): 8 s (48 k-points) and 13 s (192 k-points) on 4 vCPUs (AMD EPYC).", "Our DFT code, r²SCAN single point with band energies, 3 runs (8 atoms, 48 k-points): from 11 s (bands at 27 k-points) to 17 s (bands at 50 k-points) on 4 vCPUs (AMD EPYC), summing to 45 s.", "Our DFT code, HSE06 single point with band energies (8 atoms, 72 k-points, bands at 5 k-points): 94 s on 16 vCPUs (AMD EPYC).", "Our DFT code, r²SCAN single point with band energies (8 atoms, 96 k-points, bands at 4 k-points): 16 s on 4 vCPUs (Intel Xeon).", "Our DFT code, r²SCAN DFPT Γ-point phonons, permittivity and Born charges with their ground state (8 atoms, 100 k-points, 440-point k-mesh for the density and further k-points of its own for the field's response): 2.2 min on 16 vCPUs (AMD EPYC).", "pydefect, finite-size charge corrections, 8 runs: 2 to 3 s each on 4 vCPUs (AMD EPYC), summing to 19 s.", "Its runs, timed or not, include those on the perfect crystal, and the semilocal search for the defect's structures."]}}